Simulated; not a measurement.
{"formula": "TaFe2", "space_group": "P6_3/mmc", "property": "relaxed structure and ground state", "method": {"name": "revPBE+D3", "program": "dft", "in_general": "The crystal is relaxed with density functional theory in a plane-wave PAW code, using revPBE+D3, with spin. That is revPBE, a GGA functional, with the D3(BJ) correction for dispersion forces. DFT starts from a learned potential's guess (PET-MAD or PET-OMat) where that lies near the starting structure, and from the starting structure too where the guess goes far. A few collinear magnetic orders are tried wherever a moment survives, and the relaxation keeps the starting symmetry unless such an order lowers it. All this is at 0 K, for perfectly ordered crystals, without zero-point energy, spin–orbit coupling or a Hubbard U."}, "caution": "Some of these results are doubtful; see the notes after them.", "values": {"volume_Å3_per_atom": 12.43, "density_g_per_cm3": 13.03, "formation_energy_eV_per_atom": -0.243, "band_gap_eV": 0.0, "magnetic_order": "ferrimagnetic", "net_spin_moment_μB_per_formula_unit": 0.44, "largest_atomic_spin_moment_μB": 1.2}, "structure": {"cell": {"a": 4.71, "c": 7.766}, "sites": [["Ta", "4f", "1/3", "2/3", 0.0662], ["Fe", "2a", 0, 0, 0], ["Fe", "6h", 0.8291, 0.6582, 0.25]], "relaxed_in": "revPBE+D3", "starting_structure": "a calculated one from the Materials Project", "before_relaxation": {"space_group": "P6_3/mmc", "cell": {"a": 4.865, "c": 7.906}, "sites": [["Ta", "4f", "1/3", "2/3", 0.0577], ["Fe", "2a", 0, 0, 0], ["Fe", "6h", 0.8307, 0.6614, 0.25]]}}, "notes_on_the_results": {"notes": ["Relaxed TaFe₂: space group P6_3/mmc, 12 atoms in the primitive cell, 12.43 Å³ per atom, 13.03 g/cm³", "Neighbours: Ta has 12 Fe (6 at 2.75, 3 at 2.77 and 3 at 2.79 Å) and 4 Ta (1 at 2.86 and 3 at 2.91 Å). Fe1 has 6 Fe at 2.39 Å and 6 Ta at 2.77 Å [icosahedron]. Fe2 has 6 Fe (2 at 2.30, 2 at 2.39 and 2 at 2.41 Å) and 6 Ta (4 at 2.75 and 2 at 2.79 Å) [icosahedron].", "Formation energy: −0.243 eV per atom, from bcc Ta (space group Im-3m) and ferromagnetic bcc Fe (space group Im-3m).", "Magnetism: undecided, since the lowest states are too close to rank with confidence. One has opposed spins and no net moment, and the results here are for another, which is ferrimagnetic, with a net moment of 0.44 μB per formula unit (μ₀M = 0.136 T). Spins are parallel out to 2.30 Å, and opposed in all of the Fe1–Fe2 pairs at 2.39 Å and in none of the Fe2–Fe2 pairs at 2.41 Å. The moments within atomic spheres, whose radii are about 0.4 of each atom's shortest bond and so grow with it, are Ta −0.09, Fe1 −1.20, Fe2 0.78 μB.", "This is the lowest state found from 31 collinear starts. On the structure relaxed from parallel spins, rougher runs with fewer k-points give the states these energies in meV per Fe, by the share of pairs that are opposed: half of Fe1–Fe2 at 2.38 Å and all of Fe2–Fe2 at 4.12 Å (0.9 to 1.4 μB on Fe), −8.2; all of Fe2–Fe2 at 4.12 Å (1.2 μB on only 3/4 of the Fe), −7.5; half of Fe1–Fe2 at 2.38 Å and all of Fe2–Fe2 at 4.12 Å, −7.5; this order (all of Fe1–Fe2 at 2.38 Å and none of Fe2–Fe2 at 4.12 Å), −4.4; parallel (0.7 to 1.3 μB on Fe), 0. With each relaxed and with the full k-points, this state lies 9.8 meV per Fe below parallel spins. The order that is lowest in the list has no final run to set against this one, so the pattern of the opposed spins is in doubt. The list leaves out further states, from −2.9 up.", "Band gap (revPBE+D3): none, so it is a metal. The density of states at the Fermi level, averaged over about 0.1 eV, is 0.92 per eV per atom. Its spin polarisation is 10%, in favour of the majority spin."], "on_the_method": {"caveats": ["The order that is lowest in the list has no final run to set against this one, so the pattern of the opposed spins is in doubt."]}}, "run_times": {"this_calculation": ["revPBE+D3 single point, 18 runs (12 atoms): from 6 s (75 k-points, spin-polarised) to 48 s (847 k-points, spin-polarised) on 4 vCPUs (AMD EPYC), summing to 6.7 min.", "revPBE+D3 single point, 3 runs (24 atoms, spin-polarised): from 8 s (120 k-points, light settings) to 22 s (160 k-points, light settings) on 16 vCPUs, summing to 51 s.", "revPBE+D3 relaxation, 8 runs (spin-polarised): from 7 s (12 atoms, 320 k-points, 6 steps) to 25 s (12 atoms, 320 k-points, 8 steps) on 16 vCPUs, summing to 2.1 min.", "revPBE+D3 relaxation (12 atoms, 320 k-points, 7 steps): 13 s on 4 vCPUs (AMD EPYC).", "revPBE+D3 single point, 7 runs (12 atoms, spin-polarised, light settings): from 21 s (245 k-points) to 4.0 min (320 k-points) on 4 vCPUs (AMD EPYC), summing to 13 min.", "revPBE+D3 single point, 15 runs (spin-polarised, light settings): from 44 s to 6.1 min (both of those: 12 atoms, 320 k-points) on 16 vCPUs, summing to 34 min.", "revPBE+D3 single point (12 atoms, 320 k-points, spin-polarised, light settings): 2.0 min on 32 vCPUs (AMD EPYC).", "revPBE+D3 single point, with its SCF unconverged (12 atoms, 320 k-points, spin-polarised, light settings): 5.0 min on 4 vCPUs (AMD EPYC).", "revPBE+D3 single point with band energies (12 atoms, 847 k-points, bands at 138 k-points, spin-polarised): 20 s on 16 vCPUs (Intel Xeon).", "s-dftd3, D3 dispersion energies at several volumes (12 atoms): 1 s on 4 vCPUs (Intel Xeon).", "Together these used 13 vCPU-hours."]}}